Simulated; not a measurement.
{"what": "the O 1s, Si 2p and Zn 2p XPS lines at a defect", "defect": "a vacancy of O", "passivant": "2 H", "place": "1.6 Å into the amorphous SiO₂ from interface 1, amorphous InGaZnO₄ under amorphous SiO₂", "stack": "amorphous SiO₂ on amorphous InGaZnO₄", "model": "The clean cell has 245 atoms and is 11.0 × 11.0 Å in the plane. It repeats 14 Å of amorphous InGaZnO₄ and 12 Å of amorphous SiO₂, with no vacuum. The periodic stack has 14 Å of amorphous InGaZnO₄ and 12 Å of amorphous SiO₂, with two abrupt interfaces and no hydrogen. Both glasses were melted and quenched together, with walls to keep their cations from mixing, on the learned potential NEP89, and then annealed on the learned potential PET-MAD, while a restraint kept the layers from polarising along the normal. This one was chosen from 8 that r²SCAN relaxed, by their energies, gaps, built-in fields and odd coordinations. r²SCAN aged it by keeping whichever of 644 local disturbances lowered it, and relaxed its atoms and its period at a fixed area. The disorder of so small a cell leaves a built-in field of about 0.6 V/nm in the amorphous SiO₂, in r²SCAN. It is one model of many possible local structures.", "method": "XPS binding energies by ΔSCF in VASP 6.6.1, with plane waves to 420 eV and PAW potentials, in the screened hybrid HSE06, the meta-GGA r²SCAN and the GGA PBEsol, each self-consistent. A binding energy is the total energy with one core electron taken from one atom, less the ground state's, with the atoms held. The valence electrons relax about the hole. The hole is spherical and has no spin, and the other core electrons are frozen, so there are no multiplets, spin–orbit splittings, satellites or widths. The structures were relaxed beforehand in our DFT code's HSE06. The runs have the one k-point (¼, ¼, ¼). The electron leaves the cell, and the hole's periodic images are removed by this study's own solution of Komsa and Pasquarello's model, with the layers' calculated optical permittivities. That leaves a lone hole at its nearest interface, with the thick layer on each side going on for ever, and with any layer of under 8.5 Å between them as it is. No layer has free carriers. The defect has the lowest form that a search found near its site, from starts that were built by rule or proposed by learned potentials. It's named as it was built, and its bonds show what it became. Only a few of the added and near atoms have a hole. Most near ones were picked for a bond to an added atom or for the largest change of their potential in our DFT code, so they aren't typical. Each charge has the spin that a search for lower electronic states found in our DFT code, and keeps it with the hole. Of the charges that stayed at the defect, those given are up to three that HSE06 has lowest as the Fermi level crosses the upper half of the gap of amorphous InGaZnO₄, with the one at its top, and the neutral one of a bare O vacancy. None under −4 was tried, and those over +4 only for some impurities and added protons. The defect's own images are removed by that model too, with static permittivities, and its cell is lined up with the clean stack at the far atoms. The PAW files are Ga_d, H, In_d, O, Si_GW and Zn. VASP's warning from BRMIX comes once, as a charged cell's run starts from neutral atoms' densities, and is harmless there. Where mixing didn't settle, a run went on by direct minimisation, and any error from FEXCP is that first try's.", "known_errors": "Against measurements, this study's HSE06 values (r²SCAN's at metals) were off on average by 0.32 eV (28.4%) in 55 shifts of atoms at interfaces or defects (with the right sign in 50 of the 51 of 0.3 eV or more), 0.33 eV (12.1%) in 16 shifts between layers (with the right sign in 16 of the 16 of 0.3 eV or more) and 0.42 eV (42% of a typical shift of 1 eV) in 38 lines counted from another element's or from a metal's Fermi level. Our marks are 25% with nine right signs in ten for each of the first two groups, and 0.5 eV for the third. By those, the first misses. Without GeO₂'s values, whose miss led us to change Ge's PAW file, the first group was 0.29 eV (26.6%) off, and the first misses. 49 more measured values have no calculated one. A measured peak's assignment to a bonding is itself often inferred, and some were measured on another shell, as Ga's and Ge's 3d. Of the shifts in the first two groups, O's 12 were 0.50 eV (32.1%) off; Si's 36 were 0.20 eV (10.8%) off. As a test of the frozen core, HSE06's shifts between gas molecules were set against all-electron ΔSCF in PySCF: O 1s was, on average over 15 shifts, 0.02 eV (1%) off; Si 2p was, on average over 5 shifts, 0.26 eV (12%) too large; Zn 2p was, on average over 2 shifts, 0.07 eV (5%) too small. In r²SCAN, a cell of twice the area moved six shifts in three clean stacks by up to 0.04 eV (4% of a shift of 1 eV), and a 4 × 4 mesh of k-points by up to 0.01. A shift between two layers includes this model's interface dipole. Its error can only be judged from the band offsets, which have the functional's own error too. In our DFT code's HSE06 its barrier for holes from amorphous InGaZnO₄ into amorphous SiO₂, as a mean over its interfaces, is 0.81 eV (51%) under one laboratory's measurement. Over this study's defects the size checks average 0.02, 0.03 and 0.07 eV at charges 0, ±1 and ±2 (about 9, 3 and 6% of the initial-state changes), though far-reaching forms have none. At ±3 and ±4, where few have one, the correction for the defect's images averages 0.4 eV (25%). No higher charge has one, so those are the least sure. ", "notes": ["With the defect in charge +4, the passivant has left the vacancy's neighbours, and bonds only to O123 and O107; 24 bonds beyond the defect's own atoms have formed or broken, so the changes include a rearrangement of the stack; the far atoms' levels scatter by up to 0.16 eV about the model of its charge (16% of a shift of 1 eV), so the correction and line-up that all its values share are less sure.", "With the defect in charge +2, 9 bonds beyond the defect's own atoms have formed or broken, so the changes include a rearrangement of the stack.", "No value is given where the far atoms' levels don't move as a lone hole would move them, so that its images can't be removed. That is so in PBEsol for O107 in charge +4."], "conventions": "A shift is positive where the binding energy is higher, and counts from a layer's mean line in the clean stack: O 1s and Zn 2p from that of the amorphous InGaZnO₄ and Si 2p from that of the amorphous SiO₂. A mean line is that of the layer's regular inner atoms, with their mean initial state and the mean screening of up to three of them. A shift's initial-state part is that of the core's Kohn–Sham level in the ground state, and its final-state part is the rest, which comes from how the hole is screened. Each binding energy is calculated as a difference from the same line in a gas, and put on an absolute scale by the measured O 1s at 539.9 eV in H₂O (as given in Huang, J. Chem. Theory Comput., 20, 7990, 2024), Si 2p at 107.3 eV in SiH₄ (as given in Ozaki, arXiv:1607.05544, 2016) and Zn 2p₃/₂ at 1029.1 eV in Zn (as given in J. Chem. Phys., 68, 696, 1978). A shift uses no measured value. The valence edge of amorphous InGaZnO₄ is its bulk's, at the layer's middle in the clean stack, in each functional's own bands, and a crystal's includes spin–orbit coupling. Its distance from this cell's last filled level is our DFT code's, with r²SCAN's for PBEsol. A measurement from the Fermi level is higher by that level's height over the edge. An IAO charge is an atom's charge in our DFT code's intrinsic atomic orbitals, in HSE06, without the hole. Atoms keep their numbers in the clean stack. A depth counts from the plane that divides two layers, which an interface's own atoms can lie on either side of. Interface 1 is amorphous InGaZnO₄ under amorphous SiO₂. Interface 2 is amorphous InGaZnO₄ over amorphous SiO₂. Added atoms follow the last. A change is an atom's binding energy with the defect, less its own in the clean stack. Places in Å count from the defect's centre, with z across the layers. In the model of the images the defect is three Gaussian charges of either sign, at that centre and 4 Å above and below it, which add up to its own and are fitted to the far atoms' levels.", "mean_lines_of_the_clean_stack": [{"line": "Zn 2p", "layer": "amorphous InGaZnO₄", "inner_atoms": 12, "of_which_a_hole_counts_in_the_mean": 3, "shift_eV": "the zero", "Zn 2p₃/₂ binding energy from the valence edge of amorphous InGaZnO₄, eV": {"HSE06": 1019.2, "r²SCAN": 1019.91, "PBEsol": 1020.07}, "standard_deviation_of_their_initial_state_shifts_in_PBEsol_eV": 0.22, "slope_of_the_layer's_initial_state_shifts_along_z_in_PBEsol_eV_per_nm": -0.1, "part of the line that is screening by the other layers, in the continuum model, eV": 0.05}, {"line": "O 1s", "layer": "amorphous InGaZnO₄", "inner_atoms": 48, "of_which_a_hole_counts_in_the_mean": 3, "shift_eV": "the zero", "O 1s binding energy from the valence edge of amorphous InGaZnO₄, eV": {"HSE06": 527.8, "r²SCAN": 528.65, "PBEsol": 529.04}, "slope_of_the_layer's_initial_state_shifts_along_z_in_PBEsol_eV_per_nm": -0.1, "part of the line that is screening by the other layers, in the continuum model, eV": 0.04}, {"line": "Si 2p", "layer": "amorphous SiO₂", "inner_atoms": 19, "of_which_a_hole_counts_in_the_mean": 3, "shift_eV": "the zero", "Si 2p binding energy from the valence edge of amorphous InGaZnO₄, eV": {"HSE06": 100.33, "r²SCAN": 101.15, "PBEsol": 101.21}, "standard_deviation_of_their_initial_state_shifts_in_PBEsol_eV": 0.23, "slope_of_the_layer's_initial_state_shifts_along_z_in_PBEsol_eV_per_nm": 0.53, "part of the line that is screening by the other layers, in the continuum model, eV": -0.11}, {"line": "O 1s", "layer": "amorphous SiO₂", "inner_atoms": 37, "of_which_a_hole_counts_in_the_mean": 3, "shift_eV": {"HSE06": 1.6, "r²SCAN": 1.64, "PBEsol": 1.53}, "O 1s binding energy from the valence edge of amorphous InGaZnO₄, eV": {"HSE06": 529.41, "r²SCAN": 530.29, "PBEsol": 530.57}, "standard_deviation_of_their_initial_state_shifts_in_PBEsol_eV": 0.22, "slope_of_the_layer's_initial_state_shifts_along_z_in_PBEsol_eV_per_nm": 0.53, "part of the line that is screening by the other layers, in the continuum model, eV": -0.09}], "the_same_atoms_in_the_clean_stack": [{"atom": "O123", "place": "1.3 Å into the amorphous InGaZnO₄ from interface 1", "bonds_angstrom": {"Ga14": 1.844, "In25": 2.12, "In30": 2.137}, "bond_angles_degrees": [96, 110, 135], "iao_charge": -0.85, "O 1s shift, eV": {"HSE06": -0.23, "r²SCAN": -0.23, "PBEsol": -0.26}, "parts_of_PBEsol's_shift_eV": {"initial_state": -0.44, "final_state": 0.18}}, {"atom": "O107", "place": "1.7 Å into the amorphous SiO₂ from interface 1", "bonds_angstrom": {"Si149": 1.569, "In30": 1.995}, "bond_angles_degrees": [129], "iao_charge": -0.91, "O 1s shift, eV": {"HSE06": -0.28, "r²SCAN": -0.24, "PBEsol": -0.28}, "parts_of_PBEsol's_shift_eV": {"initial_state": -1.37, "final_state": 1.09}}, {"atom": "Si174", "place": "1.4 Å into the amorphous SiO₂ from interface 1", "bonds_angstrom": {"O116": 1.604, "O244": 1.613, "O243": 1.614, "O105": 1.637}, "iao_charge": 1.8, "parts_of_PBEsol's_shift_eV": {"initial_state": -0.09, "final_state": -0.28}}, {"atom": "Zn56", "place": "0.3 Å into the amorphous InGaZnO₄ from interface 1", "bonds_angstrom": {"O63": 1.959, "O67": 1.978, "O130": 2.014, "O194": 2.043, "O105": 2.279}, "iao_charge": 1.55, "Zn 2p shift, eV": {"HSE06": -0.03, "r²SCAN": -0.02, "PBEsol": -0.01}, "parts_of_PBEsol's_shift_eV": {"final_state": 0.28}}], "with_the_defect": [{"charge": "+4", "net_spin_moment_mu_B": 0, "Fermi levels at which our DFT code's HSE06 has it lowest of the charges that stayed at the defect, in eV over the valence edge of amorphous InGaZnO₄ where that layer comes nearest, in a gap of 2.62 eV": [0.0, 2.27], "place": "0.8 Å into the amorphous SiO₂ from interface 1", "new_bonds_angstrom": {"Ga10–O218": 2.28, "Ga16–O68": 2.15, "In26–O234": 2.41, "In28–O127": 2.33, "In28–O212": 2.12, "In30–O190": 2.29, "In30–O223": 2.13, "In37–O130": 2.22, "In37–O214": 2.26, "Zn51–O103": 2.22, "Zn52–O188": 2.02, "Zn53–O196": 2.02, "Zn54–O108": 2.16, "O107–H247": 1.02, "O123–H246": 0.98, "Si149–O176": 1.62, "Si174–O207": 1.7}, "broken_bonds_angstrom": {"Ga4–O79": 2.62, "Ga11–O176": 3.56, "In28–O207": 3.45, "In28–O223": 3.67, "In30–O123": 3.77, "In30–O176": 2.87, "In34–O103": 2.81, "In37–O188": 3.04, "Zn53–O243": 3.17, "Zn54–O61": 2.99, "Zn60–O68": 2.61}, "atoms_with_a_hole": [{"atom": "O123", "which": "bonded to the added H", "place": "1.3 Å into the amorphous InGaZnO₄ from interface 1", "bonds_angstrom": {"H246": 0.984, "Ga14": 1.856, "In25": 2.103}, "bond_angles_degrees": [103, 109, 115], "iao_charge": -0.76, "O 1s shift, eV": {"HSE06": 2.66, "r²SCAN": 2.6, "PBEsol": 2.35}, "parts_of_PBEsol's_shift_eV": {"initial_state": 1.48, "final_state": 0.87}, "change_eV": {"HSE06": 2.89, "r²SCAN": 2.83, "PBEsol": 2.6}, "parts_of_PBEsol's_change_eV": {"initial_state": 1.91, "final_state": 0.69}}, {"atom": "O107", "which": "bonded to the added H", "place": "1.3 Å into the amorphous SiO₂ from interface 1", "bonds_angstrom": {"H247": 1.016, "Si149": 1.672, "In30": 2.136}, "bond_angles_degrees": [115, 119, 124], "iao_charge": -0.77, "O 1s shift, eV": {"HSE06": 4.27, "r²SCAN": 4.19}, "change_eV": {"HSE06": 4.55, "r²SCAN": 4.43}}, {"atom": "Si174", "which": "2.1 Å from the defect's centre", "place": "1.2 Å into the amorphous SiO₂ from interface 1", "bonds_angstrom": {"O116": 1.57, "O243": 1.59, "O244": 1.668, "O207": 1.696}, "iao_charge": 1.78, "parts_of_PBEsol's_shift_eV": {"initial_state": 1.55, "final_state": -0.4}, "change_eV": {"HSE06": 1.67, "r²SCAN": 1.61, "PBEsol": 1.52}, "parts_of_PBEsol's_change_eV": {"initial_state": 1.65, "final_state": -0.13}}, {"atom": "Zn56", "which": "2.7 Å from the defect's centre", "place": "0.4 Å into the amorphous InGaZnO₄ from interface 1", "bonds_angstrom": {"O63": 1.912, "O194": 1.954, "O67": 1.991, "O130": 2.098}, "iao_charge": 1.55, "Zn 2p shift, eV": {"HSE06": 1.36, "r²SCAN": 1.31, "PBEsol": 1.25}, "parts_of_PBEsol's_shift_eV": {"initial_state": 1.03, "final_state": 0.22}, "change_eV": {"HSE06": 1.38, "r²SCAN": 1.32, "PBEsol": 1.27}, "parts_of_PBEsol's_change_eV": {"initial_state": 1.32, "final_state": -0.05}}], "near_atoms_angstrom": {"H247": [-0.8, -0.84, 0.75], "H246": [0.39, -0.39, -1.51], "O244": [0.57, -1.42, 0.96], "O107": [-1.69, -0.47, 0.43], "O243": [1.7, 0.35, -0.81], "Si174": [1.94, -0.65, 0.4], "O123": [-0.36, -0.62, -2.11], "Si149": [-2.12, 0.52], "O194": [-1.28, 2.23, -0.34], "Zn56": [0.44, 2.4, -1.24], "Si151": [1.03, -2.92, 0.36], "O207": [2.42, -2.14, -0.27], "O116": [2.85, -0.09, 1.55], "O200": [-2.12, 1.54, 2.05], "O184": [0.01, -3.42, -0.73], "Ga14": [-0.03, 0.43, -3.6], "In30": [-3.29, -1.81, -0.05], "O130": [1.79, -3.14], "In25": [-0.46, -2.63, -2.71], "O63": [2.25, 2.95, -0.99], "Zn53": [3.01, -2.19, -2.17]}, "PBEsol's initial-state changes of the near atoms' lines, with no hole, eV": {"O244 1s": 2.24, "O107 1s": 3.91, "O243 1s": 1.4, "Si174 2p": 1.65, "O123 1s": 1.91, "Si149 2p": 2.33, "O194 1s": 1.89, "Zn56 2p": 1.32, "Si151 2p": 1.77, "O207 1s": 2.41, "O116 1s": 1.62, "O200 1s": 1.74, "O184 1s": 0.97, "Ga14 2p": 0.92, "In30 3d": 2.49, "In25 3d": 1.05, "O63 1s": 1.1, "Zn53 2p": 1.27}}, {"charge": "+2", "net_spin_moment_mu_B": 0, "Fermi levels at which our DFT code's HSE06 has it lowest of the charges that stayed at the defect, in eV over the valence edge of amorphous InGaZnO₄ where that layer comes nearest, in a gap of 2.62 eV": [2.28, 2.62], "place": "1.0 Å into the amorphous SiO₂ from interface 1", "new_bonds_angstrom": {"In30–O86": 2.5, "In30–O184": 2.13, "Zn53–O123": 2.28, "Zn54–O108": 2.14, "O123–H246": 0.99, "Si149–O176": 1.64, "Si174–H247": 1.47}, "broken_bonds_angstrom": {"Ga11–O176": 3.13, "In25–O184": 3.0, "In30–O123": 3.49, "In30–O176": 3.74, "Zn54–O61": 3.07}, "atoms_with_a_hole": [{"atom": "O123", "which": "bonded to the added H", "place": "1.4 Å into the amorphous InGaZnO₄ from interface 1", "bonds_angstrom": {"H246": 0.987, "Ga14": 1.893, "In25": 2.148, "Zn53": 2.275}, "iao_charge": -0.81, "O 1s shift, eV": {"HSE06": 1.92, "r²SCAN": 1.89, "PBEsol": 1.71}, "parts_of_PBEsol's_shift_eV": {"initial_state": 0.86, "final_state": 0.85}, "change_eV": {"HSE06": 2.15, "r²SCAN": 2.12, "PBEsol": 1.97}, "parts_of_PBEsol's_change_eV": {"final_state": 0.68}}, {"atom": "O107", "which": "1.8 Å from the defect's centre", "place": "0.9 Å into the amorphous SiO₂ from interface 1", "bonds_angstrom": {"Si149": 1.609, "In30": 1.999}, "bond_angles_degrees": [132], "iao_charge": -0.89, "O 1s shift, eV": {"HSE06": 1.48, "r²SCAN": 1.46, "PBEsol": 1.37}, "parts_of_PBEsol's_shift_eV": {"initial_state": 0.4, "final_state": 0.97}, "change_eV": {"HSE06": 1.76, "r²SCAN": 1.7, "PBEsol": 1.64}, "parts_of_PBEsol's_change_eV": {"initial_state": 1.78, "final_state": -0.14}}, {"atom": "Si174", "which": "bonded to the added H", "place": "1.6 Å into the amorphous SiO₂ from interface 1", "bonds_angstrom": {"H247": 1.471, "O116": 1.607, "O243": 1.617, "O244": 1.655}, "iao_charge": 1.53, "parts_of_PBEsol's_shift_eV": {"initial_state": 0.07, "final_state": -0.4}, "change_eV": {"HSE06": 0.09, "r²SCAN": 0.05, "PBEsol": 0.04}, "parts_of_PBEsol's_change_eV": {"initial_state": 0.16, "final_state": -0.12}}, {"atom": "Zn56", "which": "2.4 Å from the defect's centre", "place": "0.4 Å into the amorphous InGaZnO₄ from interface 1", "bonds_angstrom": {"O63": 1.92, "O194": 1.954, "O67": 1.964, "O130": 1.998}, "iao_charge": 1.55, "Zn 2p shift, eV": {"HSE06": 0.7, "r²SCAN": 0.67, "PBEsol": 0.66}, "parts_of_PBEsol's_shift_eV": {"initial_state": 0.49, "final_state": 0.17}, "change_eV": {"HSE06": 0.72, "r²SCAN": 0.68, "PBEsol": 0.67}, "parts_of_PBEsol's_change_eV": {"initial_state": 0.78, "final_state": -0.11}}], "near_atoms_angstrom": {"H247": [0.54, 0.51, 1.05], "Si174": [1.42, -0.57, 0.57], "O107": [-1.55, -0.89, -0.14], "O243": [1.75, -0.42], "H246": [-0.78, -1.13, -1.59], "O244": [0.69, -2.03, 0.91], "Zn56": [0.07, 1.94, -1.42], "Si149": [-2.47, 0.42, -0.01], "O194": [-1.75, 1.66], "O123": [-0.31, -1.37, -2.43], "O200": [-2.56, 0.83, 1.55], "O116": [2.8, -0.62, 1.38], "O63": [2.38, -1.07], "In30": [-1.87, -2.8, 0.35], "Zn53": [1.84, -2.07, -2.15], "O130": [0.67, 1.33, -3.23], "Ga14": [-0.36, -0.04, -3.77], "O184": [-0.23, -3.98], "O202": [-2.42, -3.31, -1.91], "In25": [-0.84, -3.31, -3.18], "O61": [-2.08, 0.05, -4.24]}, "PBEsol's initial-state changes of the near atoms' lines, with no hole, eV": {"Si174 2p": 0.16, "O107 1s": 1.78, "O243 1s": 0.45, "O244 1s": 1.01, "Zn56 2p": 0.78, "Si149 2p": 1.1, "O194 1s": 1.0, "O200 1s": 0.86, "O116 1s": 0.41, "O63 1s": 0.61, "In30 3d": 1.58, "Zn53 2p": 0.25, "O130 1s": 0.49, "Ga14 2p": 0.54, "O184 1s": 1.22, "O202 1s": 0.62, "In25 3d": 0.58, "O61 1s": 0.21}}], "agreement_of_the_functionals_on_the_changes": {"margin": 0.1, "all methods": {"on_each_atom's_sign": {"agree": 7, "disagree": 0, "too_close_to_tell": 1}, "on_each_pair's_order": {"agree": 27, "disagree": 0, "too_close_to_tell": 1}}, "r²SCAN against HSE06": {"on_each_atom's_sign": {"agree": 7, "disagree": 0, "too_close_to_tell": 1}, "on_each_pair's_order": {"agree": 27, "disagree": 0, "too_close_to_tell": 1}, "mean_difference": -0.0587, "mean_absolute_difference_as_percent_of_the_mean_size": 3.1, "mean_absolute_difference_in_changes_between_atoms_as_percent_of_their_mean_size": 1.8}, "PBEsol against HSE06": {"on_each_atom's_sign": {"agree": 6, "disagree": 0, "too_close_to_tell": 1}, "on_each_pair's_order": {"agree": 20, "disagree": 0, "too_close_to_tell": 1}, "mean_difference": -0.136, "mean_absolute_difference_as_percent_of_the_mean_size": 8.9, "mean_absolute_difference_in_changes_between_atoms_as_percent_of_their_mean_size": 8.8}}, "median minutes for one hole on 32 CPUs, with each functional starting from the last one's orbitals": {"PBEsol": 6.6, "r²SCAN": 6.9, "HSE06": 65.6}, "run_times": ["single points of the ground state in VASP, in PBEsol, then r²SCAN, then HSE06, 3 runs (245 to 246 atoms): 4,713 to 6,026 s each on 32 vCPUs (AMD EPYC, Intel Xeon).", "single points with a core hole in VASP, in PBEsol, then r²SCAN, then HSE06, 24 runs (245 to 246 atoms): 2,854 to 8,041 s each on 32 vCPUs (AMD EPYC, Intel Xeon)."]}